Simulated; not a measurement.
{"fragment": "WI4", "formula": "WI4", "face": "tetragonal WSi₂(112)", "about": "Part of a network of reactions for the thermal atomic layer deposition of WSi2 on itself. The slab was cut from the crystal at rev-vdW-DF2's lattice (a = 3.226, c = 7.858 Å), and is 8.4 Å thick, with its lowest 57% of atoms held and Si outermost. In rev-vdW-DF2 it had the lowest surface energy of 19 endings of 9 low-index faces that aren't polar, each in its smallest cell, at chemical potentials midway between those of the film's equilibria with its two neighbouring solids. In rev-vdW-DF2's tests of this slab with Cl, CO and an adatom, a finer k-mesh than the energies' moved an energy of adsorption by up to 0.005 eV (0.3%), a wider cell (where the site was the same) by 0.04 eV (2.4%), and more held layers by 0.09 eV (5.5%), where the percentages are of those energies' mean size. Its outer atoms shift off their symmetric places, in patterns that lie within 0.02 eV a cell of one another. The film is taken to be this form of the crystal, though it may grow in another, or be amorphous.", "method": "Plane-wave PAW DFT. rev-vdW-DF2 made the structures and vibrations, from starts that learned potentials proposed, and r²SCAN+rVV10, optB88-vdW and RPBE are single points on those structures. optB88-vdW is close kin to rev-vdW-DF2, so their agreement shows little, and RPBE has no dispersion, so it binds large fragments too weakly. A star marks what is adsorbed. Each fragment is alone in its cell on a clean face, where a film that grows is crowded and rough. Energies are electronic, with no zero-point energy unless they say so. The slab is W24Si60, with its lowest 48 atoms held, in a cell of 1.24 nm² by 25 Å, with a dipole correction. Its k-mesh is 2×2 shifted for structures and 3×3 for energies, which are extrapolated from a Gaussian smearing of 0.2 eV. Each energy had a search for lower electronic states. rev-vdW-DF2's also tested for a magnet, and the other methods have spin only where it found one. Free molecules and solids were relaxed in rev-vdW-DF2 too, in cells and meshes of their own, and each method has one cutoff for them and the slab. Atoms count as bonded within 1.22 times the sum of their covalent radii plus 0.1 Å, and hollows of different stacking aren't told apart. Wavenumbers are with the slab held still, so by the reduced mass the stretch of a bond to one of its atoms is too low, by up to about half where that atom is much the lighter.", "search": "The learned potential PET-MAD relaxed 112 starts, which were made by docking it at random sites. It then tried 96 changes to the lowest. Another learned potential relaxed 144 more starts. DFT relaxed 5 of the proposed structures.", "known_errors": ["Against 9 binding energies of H, O and small molecules on Ru, Rh and Ir, derived from measurements, the mean absolute error was 0.33 eV (29% of the mean size) in rev-vdW-DF2, 0.49 (43%) in r²SCAN+rVV10, 0.33 (29%) in optB88-vdW and 0.29 (25%) in RPBE. In rev-vdW-DF2, all of them were too strong. RPBE's error is mostly that of NH₃ and two alkanes, which it binds too weakly or not at all. In rev-vdW-DF2, 7 differences between them of over 0.2 eV (0.61 on average) were 25% off, and 100% had the right sign. So rev-vdW-DF2 missed our pass mark (0.2 eV and 25%, with differences under 50% off and 85% right in sign). Trends between faces are barely tested. No measured case had a halogen, a precursor or a large ligand, or was on Mo or a compound.", "In all 26 whole reactions that were checked against tabulated enthalpies (of metal halides, carbonyls and RuO₄), all four methods put the way from the gaseous precursor to the film too far uphill, by a mean 1.6 to 1.9 eV a molecule (47% to 57% of the mean size). Their spread doesn't show this error, and how it's shared among the steps is unknown.", "A random 75 early fragments were searched again, about three times as hard and from another seed. In rev-vdW-DF2 that found a state over 0.1 eV lower (3% of a mean formation energy) in 6 of them, by at most 0.8 eV. The larger ones among them had had about 50 to 65 starts on PET-MAD, where later ones have 112."], "first_starts_that_became_something_else_on_PET-MAD": {"WI2* + 2 I*": 9, "WI3* + I*": 7, "WI* + 3 I*": 1}, "adsorption_energy_eV": {"reaction": "WI4(g) → WI4*", "unpaired_electrons_in_the_gas": 2, "rev-vdW-DF2": -3.86, "r²SCAN+rVV10": -3.78, "optB88-vdW": -3.76, "RPBE": -1.95, "range": "1.91 eV, 57% of their mean size (0.10 eV without RPBE)", "signs": "agree"}, "formation_energy_eV": {"reaction": "W(solid) + 4 HI(g) → WI4* + 2 H2(g)", "rev-vdW-DF2": -4.02, "r²SCAN+rVV10": -4.23, "optB88-vdW": -4.26, "RPBE": -2.28, "range": "1.98 eV, 54% of their mean size (0.24 eV without RPBE)", "signs": "agree"}, "desorption": {"about": "Whole, by detailed balance with an ideal gas, assuming that every collision sticks with no barrier, on 15 sites a nm². It may react sooner. The adsorbate's atoms vibrate harmonically on a rigid slab, with imaginary modes and those under 50 cm⁻¹ raised to that, which understates the entropy of what is loosely bound.", "°C": [200, 300, 400], "rev-vdW-DF2_zero_point_change_on_adsorbing_eV": 0.01, "free_energy_of_adsorption_at_10_Pa_eV": {"rev-vdW-DF2": [-2.39, -2.1, -1.81], "r²SCAN+rVV10": [-2.31, -2.02, -1.73], "optB88-vdW": [-2.29, -2.0, -1.71], "RPBE": [-0.48, -0.19, 0.1]}, "log10_rate_constant_per_s": {"rev-vdW-DF2": [-21.9, -15.0, -10.1], "r²SCAN+rVV10": [-21.1, -14.3, -9.5], "optB88-vdW": [-20.9, -14.2, -9.4], "RPBE": [-1.6, 1.8, 4.2], "range": [20.3, 16.8, 14.3], "range_without_RPBE": [1.0, 0.8, 0.7]}}, "in_rev-vdW-DF2": {"bonded": "W to 3 Si and 1 W; I to 1 Si (×4)", "bonds_to_the_slab_Å": {"W1–Si(s)": [2.46, 2.57, 2.95], "W1–W(s)": [2.55], "I2–Si(s)": [2.75], "I3–Si(s)": [2.79], "I4–Si(s)": [2.62], "I5–Si(s)": [2.81]}, "own_bonds_Å": {"W1–I2": 2.91, "W1–I3": 2.85, "W1–I4": 3.03, "W1–I5": 3.13}, "bader_charge_e": -0.8, "bader_charges_e": {"W1": 0.57, "I2": -0.34, "I3": -0.33, "I4": -0.36, "I5": -0.33}, "work_function_eV": {"clean": 4.63, "with_it": 4.75}, "d_band_centre_of_the_bonded_atoms_when_clean_eV": -0.31, "largest_move_of_a_slab_atom_Å": 0.67, "wavenumbers_cm-1": "19 32 37 44 56 71 74 76 87 94 99 107 116 152 166", "poses_and_their_eV_above_it_on_the_structures_mesh": [["W to 3 Si and 1 W; I to 1 Si (×4)", 0.0], ["W to 2 Si and 1 W; I to 1 Si (×3)", 0.29]], "structure_Å": "W1 0.00 0.00 1.24; I2 0.26 -2.67 2.37; I3 -0.20 2.42 2.74; I4 -2.65 -0.42 2.66; I5 2.88 0.00 2.48; W(s) -0.77 0.37 -1.16; Si(s) 1.67 -0.59 -0.47; Si(s) -2.57 -0.89 0.09; Si(s) 0.81 2.18 0.15; Si(s) 0.68 -4.02 0.01; Si(s) 3.99 -0.95 0.08"}, "doubts": ["Some of these results are doubtful; see the notes after them."], "notes_on_the_results": {"doubts": ["It moves distant atoms of the slab by up to 0.49 Å, so its energy may include a change of the face itself.", "In DFT 1 of its 5 starts didn't stay whole, and the lowest of those became WI3* + I*, so this minimum may be a high and short-lived one, whose energy is no guide to how strongly the face binds it."]}, "run_times": ["a search for a fragment's poses with the learned potential PET-MAD (89 atoms): 820 s on 16 vCPUs (Intel Xeon).", "relaxations with a learned potential, and not DFT (89 atoms): 23 s on one shared H100.", "rev-vdW-DF2 relaxation of a slab, 6 runs (84 to 89 atoms): 26 to 919 s each on 16 vCPUs (AMD EPYC, Intel Xeon).", "rev-vdW-DF2 single point on a slab, with a search for lower electronic states, 3 runs (84 to 89 atoms): 16 to 343 s each on 16 vCPUs (AMD EPYC).", "r²SCAN+rVV10 single point on a slab, with a search for lower electronic states, 2 runs (84 to 89 atoms): 82 to 104 s each on 16 vCPUs (AMD EPYC).", "optB88-vdW single point on a slab, with a search for lower electronic states, 2 runs (84 to 89 atoms): 29 to 91 s each on 16 vCPUs (AMD EPYC, Intel Xeon).", "RPBE single point on a slab, with a search for lower electronic states, 2 runs (84 to 89 atoms): 19 to 40 s each on 16 vCPUs (AMD EPYC).", "rev-vdW-DF2 force constants of an adsorbate by finite differences in the DFT code (89 atoms): 711 s on 16 vCPUs (Intel Xeon)."]}